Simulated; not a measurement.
{"formula": "YFeSbO6", "space_group": "P312", "property": "magnetocrystalline anisotropy and orbital moments", "method": {"name": "r²SCAN with spin–orbit coupling, in the projected form, by second variation", "program": "dft", "known_error": "Our tests hardly cover such a crystal, and so don't give its error. r²SCAN has no unique form for spins that can tilt. On 60 random magnets with small cells, in the DFT code but with older PAW data and coarser k-meshes, the spin–orbit part in its multicollinear form, which we trust less, differed from the projected form's by a median of 21%, and had the other sign for 6. In the projected form, second variation came within 10% of self-consistent runs for 56 of the 58 of those that had both."}, "notes": ["These values belong to the calculated collinear order, which may well not be the real one, and another order would have others.", "The anisotropy field is 2K/M, the magnetic hardness is √(K/μ₀M²), and the bound on the energy product is for a coercivity as large as that field.", "None of the insulators with first-row d³ or high-spin d⁵ ions that we set against measurement had a measured anisotropy over 0.3 meV per magnetic atom. Where the calculated one was larger, PBE and r²SCAN have differed by as much as a factor of two or three.", "The anisotropy is for 0 K, and includes the dipolar energy. We haven't tested the orbital moments against measurements.", "The remaining notes are on the crystal's structure and ground state.", "In our tests on oxides, the gap in r²SCAN with a U missed measured ones by 0.5 eV on average, and was about as often too wide as too narrow.", "r²SCAN+U can choose the wrong magnetic order, or give one to a crystal that really has none."], "caution": "Some of these results are doubtful; see the notes after them.", "values": {"anisotropy_constant_MJ_per_m3": 1.53, "anisotropy_energy_meV_per_magnetic_atom": 1.1, "easy_axis": "[1 0 −0.83]", "hard_axis": "[120]", "direction_is_clear_of_the_known_error": null, "anisotropy_field_T": 9.2, "magnetic_hardness_parameter": 3.31, "bound_on_the_energy_product_kJ_per_m3": 35, "spin_magnetisation_T": 0.42, "orbital_moments_μB": {"spins along [1 0 −0.83]": {"Fe": 0.0}, "spins along [304]": {"Fe": 0.015}}}, "structure": {"cell": {"a": 5.123, "c": 4.897}, "sites": [["Y", "1a", 0, 0, 0], ["Fe", "1d", "1/3", "2/3", 0.5], ["Sb", "1f", "2/3", "1/3", 0.5], ["O", "6l", 0.0048, 0.3647, 0.279]], "relaxed_in": "r²SCAN+U (U = 2.5 eV on Fe)", "starting_structure": "a calculated one, made by putting other elements into a structure from the Materials Project or the Crystallography Open Database and relaxing it with the learned potential PET-OMat"}, "ground_state": {"method": "r²SCAN+U", "program": "dft", "energy_above_hull_meV_per_atom": 80, "magnetic_order": "ferromagnetic", "kind_of_order_is_decided_in_this_method": false}, "notes_on_the_results": {"notes": ["These values may be far off, even in sign, since it is an insulator whose Fe has 4 of one spin's d orbitals, and none of the other's, over 80% full.", "Spin–orbit coupling is added to the collinear state by second variation. In r²SCAN the spin moments within atomic spheres are Fe 3.17; O 0.13 and 0.05 μB. This calculation leaves out the U, so its moments and gap differ from the ground state's. Without spin–orbit coupling, and on a rough k-mesh, the gap is about 0.6 eV.", "The easiest direction comes out as [1 0 −0.83]. Spins along [304] cost 1.06 meV per magnetic atom more, and along [120], the hardest, 1.11. The barrier between the first two is K = 1.53 MJ/m³, to within about 0.01 from the k-points and their smearing. The order has less symmetry than the crystal, and these directions are for one of its domains.", "In meV per magnetic atom, the energy along [304] less that along [1 0 −0.83] is made of +1.06 from spin–orbit coupling in second variation and +0.01 from the dipolar fields between the atoms (without a sample's shape). Half the change in each element's spin–orbit energy is Y +0.02, Fe +1.13, Sb +0.00, O −0.07. That splits what two elements cause together equally between them, and would add up to the first part if second order were exact.", "Orbital moments are means over a site's atoms, projected on orthogonalised (Löwdin) atomic orbitals, in second variation, and positive where parallel to the atom's spin.", "The dipolar part is summed over the spin density of the run without spin–orbit coupling. It leaves out each atom's field on itself, taking an atom to be all the points that lie nearest to it.", "In its projected form, r²SCAN sees the spin density only along the direction that is being tested, so a tilt of the spins away from that direction has no exchange field.", "The finest k-mesh has 1,008 points, with a smearing of 0.05 eV. The directions are compared by their free energies at that smearing. The PAW data and the cutoff, of 594 eV, are the defaults of the DFT code.", "The remaining notes are on the crystal's structure and ground state.", "The magnetic order is undecided, since the lowest states are too close to rank with confidence.", "A distortion to a lower symmetry strains the crystal by up to 2.8% and shifts atoms by up to 0.08 Å, which is averaged out in the structure that is given."]}, "run_times": {"this_property": ["r²SCAN single point (9 atoms, 126 k-points, spin-polarised): 15 s on 4 vCPUs (Intel Xeon).", "NumPy and SciPy, dipolar sum over the spin density: 3 s on 4 vCPUs (Intel Xeon).", "r²SCAN single point with force-theorem magnetic anisotropy, continued from the converged state (9 atoms, 126 k-points, 1,008-point k-mesh for the non-self-consistent bands, spin-polarised): 1.8 min on 4 vCPUs (Intel Xeon).", "Together these used 8.5 vCPU-minutes."]}}